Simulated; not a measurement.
{"formula": "Au", "space_group": "Fm-3m", "property": "relaxed structure and ground state", "method": {"name": "PBE0", "program": "dft", "in_general": "The crystal is relaxed with density functional theory in a plane-wave PAW code, using PBE0, a hybrid functional with a quarter of exact exchange, with spin. DFT starts from a learned potential's guess (PET-MAD or PET-OMat) where that lies near the starting structure, and from the starting structure too where the guess goes far. A few collinear magnetic orders are tried wherever a moment survives, and the relaxation keeps the starting symmetry unless such an order lowers it. All this is at 0 K, for perfectly ordered crystals, without zero-point energy, spin–orbit coupling, a Hubbard U or long-range dispersion forces. Here r²SCAN relaxes each crystal first and searches its magnetic orders. PBE0 then relaxes it again on a coarser k-mesh, and its energy is corrected to the usual mesh by the change that r²SCAN shows between the two. In HSE06, where we tested it, that leaves an error of about 2 meV per atom in an insulator, and up to 20 in a metal. Where both functionals give a crystal no moments and a gap of over 0.15 eV, and r²SCAN shows that the coarser mesh displaces its structure, that is corrected in the same way."}, "notes": ["PBE0 began from r²SCAN's result, and ran on a coarser k-mesh. Its energy is corrected to the usual mesh by the change that r²SCAN shows between the two, which in a metal leaves it uncertain by 5 to 20 meV per atom."], "structure": {"cell": {"a": 4.129}, "sites": [["Au", "4a", 0, 0, 0]], "relaxed_in": "PBE0", "starting_structure": "a measured one from the Crystallography Open Database", "before_relaxation": {"space_group": "Fm-3m", "cell": {"a": 4.072}, "sites": [["Au", "4a", 0, 0, 0]]}}, "values": {"volume_Å3_per_atom": 17.59, "density_g_per_cm3": 18.59, "formation_energy_eV_per_atom": 0.0, "band_gap_eV": 0.0, "magnetic_order": "none"}, "measured": ["Measured at 293 K: a = 4.072 Å (Suh et al., Journal of Materials Science, 1988; COD 9013035). The relaxed volume is 4.3% larger."], "notes_on_the_results": {"notes": ["Relaxed Au: space group Fm-3m, 1 atom in the primitive cell, 17.59 Å³ per atom, 18.59 g/cm³", "Neighbours: Au has 12 Au at 2.92 Å [cuboctahedron].", "Formation energy: 0.000 eV per atom, from fcc Au (space group Fm-3m).", "Magnetism: no moments. No lower state with moments came from a search in r²SCAN.", "r²SCAN had relaxed the crystal to 17.54 Å³ per atom.", "Band gap (PBE0): none, so it is a metal."]}, "run_times": {"this_calculation": ["r²SCAN single point, 5 runs (1 atom): from 1 s (14×14×14 k-mesh, light settings) to 3 s (14×14×14 k-mesh, spin-polarised, light settings) on 4 vCPUs, summing to 9 s.", "r²SCAN relaxation, 2 runs (1 atom): 7 s (17×17×17 k-mesh, 5 steps) and 10 s (23×23×23 k-mesh, 4 steps) on 4 vCPUs (Intel Xeon).", "PBE0 relaxation (1 atom, 14×14×14 k-mesh, 4 steps): 74 s on 16 vCPUs (AMD EPYC).", "Together these used 21 vCPU-minutes."]}}